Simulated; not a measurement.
{"formula": "Rb2CeCrO4", "space_group": "P-3m1", "property": "band gap", "method": {"name": "HSE06, without phonons or spin–orbit coupling", "program": "dft", "known_error": "In our tests on 44 magnetic insulators of 3d metals, HSE06 missed the measured gap, mostly an edge of absorption, by 0.7 eV on average, and was usually too wide."}, "notes": ["The least direct gap is taken within one spin.", "HSE06 can hold up moments and open a false gap in a compound that is really a metal, as many with one d electron or a mixed valence are.", "The remaining notes are on the crystal's structure and ground state.", "r²SCAN+U can choose the wrong magnetic order, or give one to a crystal that really has none."], "caution": "The crystal's structure or ground state is in some doubt; see the notes after the results.", "values": {"band_gap_eV": 0.65, "gap_type": "indirect", "valence_top_at": "K", "conduction_bottom_at": "M", "least_direct_gap_eV": 0.72, "least_direct_gap_at": "M", "sizes_of_the_largest_moments_within_atomic_spheres_μB": {"Cr": 2.71, "Ce": 0.91}}, "structure": {"cell": {"a": 3.409, "c": 12.751}, "sites": [["Rb", "2d", "1/3", "2/3", 0.2691], ["Ce", "1a", 0, 0, 0], ["Cr", "1b", 0, 0, 0.5], ["O", "2d", "1/3", "2/3", 0.5717], ["O", "2d", "1/3", "2/3", 0.8985]], "relaxed_in": "r²SCAN+U (U = 1 eV on Ce and 1 eV on Cr)", "starting_structure": "a calculated one from the Open Quantum Materials Database"}, "ground_state": {"method": "r²SCAN+U", "program": "dft", "energy_above_hull_meV_per_atom": 175, "band_gap_eV": 0.0, "magnetic_order": "ferromagnetic", "kind_of_order_is_decided_in_this_method": false}, "notes_on_the_results": {"notes": ["Both edges belong to the majority spin.", "The structure was relaxed as a metal's, since r²SCAN+U leaves it no gap.", "The remaining notes are on the crystal's structure and ground state.", "The magnetic order is undecided, since the lowest states are too close to rank with confidence.", "The crystal comes out as a metal with its U, which suits insulators: a U favours moments, and an order of charges or orbitals that would open a gap can be missed."]}, "run_times": {"this_property": ["HSE06 single point with band energies, 3 runs (8 atoms, 144 k-points, spin-polarised): from 2.1 min (bands at 3 k-points) to 4.6 min (bands at 6 k-points) on 16 vCPUs (Intel Xeon), summing to 10 min.", "PBEsol+U single point, 2 runs (8 atoms, 36 k-points, spin-polarised): 10 to 11 s each on 4 vCPUs (Intel Xeon).", "PBEsol+U search for the lowest filling of the orbitals (8 atoms, 36 k-points, spin-polarised, light settings): 12 s on 4 vCPUs (Intel Xeon).", "Together these used 2.7 vCPU-hours."]}}